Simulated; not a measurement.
{"formula": "YNiAl3", "space_group": "Pnma", "property": "orbital make-up of the electronic states", "method": {"name": "r²SCAN, with Löwdin's projections of the states", "program": "our DFT code", "known_error": "In our tests on 61 crystals, our DFT code and VASP agreed within 0.05 eV on a centre and 1 point on a share nine times in ten, but another choice of orbitals often changes a share by 10 to 60% of itself, and typically moves a centre by 0.1 eV, or by 0.3 for an early metal's d and 0.7 for a metal's p."}, "notes": ["Our DFT code projects the states on free atoms' orbitals, made orthogonal by Löwdin's method, and our own script averages over energy, so counts and shares are approximate.", "A shell's centre is the mean energy of the middle 80% of its filled states, over all its element's atoms, and its marks are the means around their 10% and 90% points. Its count includes its share of the bonds, so a formally empty shell has one too.", "Energies are from the Fermi level, and states are counted down to −12 eV, or −17 for Y 4d and Al 3p. A shell may have gaps between its marks, so its centre is a mean and needn't be a level. Weight in a distant band can pull a mark far out, and the centre too.", "Densities of states are of both spins, and are converged to about 5%, except beside narrow peaks and in dips. Those at the Fermi level are averaged over about 0.1 eV, so beside a steep edge they take in its tail.", "The rest of the states lies in shells that aren't named, such as most elements' outer s, or in no orbital, as between the atoms. Most metals' empty p shells aren't projected on, so their neighbours' counts and shares take in part of that weight.", "The d shell of Y is wide enough to take in part of the neighbours' states, so its weight in the filled states and at the Fermi level can be too high."], "values": {"filled_shells": {"Y 4d": {"electrons_per_atom": 2.2, "centre_eV": -2.02, "lower_mark_eV": -5.6, "upper_mark_eV": -0.2}, "Ni 3d": {"electrons_per_atom": 8.9, "centre_eV": -2.41, "lower_mark_eV": -3.6, "upper_mark_eV": -1.2}, "Al 3p": {"electrons_per_atom": 2.3, "centre_eV": -3.26, "lower_mark_eV": -7.2, "upper_mark_eV": -0.7}}, "states_at_the_fermi_level_per_eV_per_atom": 0.37, "mean_states_per_eV_per_atom_in_ranges_from_the_fermi_level": {"−1.5 to 0 eV": 0.59, "−0.3 to 0 eV": 0.52, "0 to 0.3 eV": 0.34, "0 to 1.5 eV": 0.32}, "shares_at_the_fermi_level_percent": {"Y 4d": 37, "Al 3p": 35, "Ni 3d": 17, "the rest": 10}, "states_at_the_fermi_level_per_eV_per_atom_of_its_element": {"Y 4d": 0.69, "Ni 3d": 0.32, "Al 3p": 0.22}}, "structure": {"cell": {"a": 8.12, "b": 4.029, "c": 10.602}, "sites": [["Y", "4c", 0.186, 0.25, 0.0082], ["Ni", "4c", 0.1068, 0.25, 0.3572], ["Al", "4c", 0.0544, 0.25, 0.5833], ["Al", "4c", 0.3565, 0.25, 0.7228], ["Al", "4c", 0.3847, 0.25, 0.2835]], "relaxed_in": "r²SCAN", "starting_structure": "a calculated one from the Materials Project"}, "ground_state": {"method": "r²SCAN", "program": "our DFT code", "energy_above_hull_meV_per_atom": 0, "magnetic_order": "none"}, "notes_on_the_results": {"notes": ["Within 1.5 eV of the Fermi level the density of states, per eV and atom and averaged over about 0.1 eV, is highest (0.85) at the lower end of that range. Within 1.5 eV of the Fermi level it is lowest (0.25) at +1.20 eV."]}, "run_times": {"this_property": ["Our DFT code, r²SCAN single point with density of states (20 atoms, 180 k-points, 896-point k-mesh for the density of states): 35 s on 16 vCPUs (AMD EPYC)."]}}